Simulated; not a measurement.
{"formula": "LiPbMgCl5", "space_group": "C2/c", "property": "Bader charges", "method": {"name": "r²SCAN+rVV10, with Bader's analysis of the density", "program": "our DFT code", "known_error": "In our tests on over 100 crystals, our DFT code's and VASP's mean charges of an element differed by 0.01 e in the median, and by about 0.3 e at most, in perchlorates, where our DFT code's match a calculation with all the electrons."}, "notes": ["A Bader charge is not an oxidation state: in a salt it's usually smaller, and in an alloy it also counts how the atoms share the space.", "Our own script averages the atoms' charges, and gives any maximum of the density on a bond between two like atoms of a non-metal or metalloid to those atoms.", "The values leave out spin–orbit coupling.", "The remaining notes are on the crystal's structure and ground state.", "Without spin–orbit coupling, the gap in r²SCAN+rVV10 of a halide of Tl or Pb is typically about 10% too narrow.", "With spin–orbit coupling a gap in r²SCAN+rVV10 is usually too narrow, so it needn't be nearer the real one than the gap without."], "structure": {"cell": {"a": 8.046, "b": 11.19, "c": 8.887, "beta": 110.38}, "sites": [["Li", "4e", 0, 0.3195, 0.25], ["Pb", "4e", 0, 0.6454, 0.25], ["Mg", "4a", 0, 0, 0], ["Cl", "4e", 0, 0.9098, 0.25], ["Cl", "8f", 0.1239, 0.1973, 0.1153], ["Cl", "8f", 0.1807, 0.4395, 0.4548]], "relaxed_in": "r²SCAN+rVV10", "starting_structure": "a calculated one from the Alexandria database"}, "values": {"mean_charges_e": {"Li": 0.89, "Pb": 1.4, "Mg": 1.74, "Cl": -0.81}, "mean_basin_volumes_Å3": {"Li": 3.4, "Pb": 24.9, "Mg": 5.5, "Cl": 30.8}}, "ground_state": {"method": "r²SCAN+rVV10", "program": "our DFT code", "energy_above_hull_meV_per_atom": 60, "magnetic_order": "none"}, "run_times": {"this_property": ["Our DFT code, r²SCAN+rVV10 single point with Bader charges (16 atoms, 120 k-points): 9 s on 16 vCPUs (AMD EPYC)."]}}